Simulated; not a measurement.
{"formula": "ZrRh3Ge2", "space_group": "P6_3/mmc", "property": "Bader charges", "method": {"name": "r²SCAN, with Bader's analysis of the density", "program": "our DFT code", "known_error": "In our tests on over 100 crystals, our DFT code's and VASP's mean charges of an element differed by 0.01 e in the median, and by about 0.3 e at most, in perchlorates, where our DFT code's match a calculation with all the electrons."}, "notes": ["Sites are numbered by element in the order of the structure's list, and are given only where an element's atoms differ by 0.05 e or more.", "A Bader charge is not an oxidation state: in a salt it's usually smaller, and in an alloy it also counts how the atoms share the space.", "Our own script averages the atoms' charges, and gives any maximum of the density on a bond between two like atoms of a non-metal or metalloid to those atoms.", "Electrons between the atoms, as in an electride, count as an atom's unless the density has a maximum there."], "values": {"mean_charges_e": {"Zr": 1.79, "Rh": -0.74, "Ge": 0.21}, "charges_of_unlike_sites_e": {"Rh1": -0.43, "Rh2": -0.9}, "mean_basin_volumes_Å3": {"Zr": 13.1, "Rh": 16.9, "Ge": 14.0}}, "structure": {"cell": {"a": 4.252, "c": 11.72}, "sites": [["Zr", "2b", 0, 0, 0.25], ["Rh", "2a", 0, 0, 0], ["Rh", "4f", "1/3", "2/3", 0.1256], ["Ge", "4f", "1/3", "2/3", 0.5921]], "relaxed_in": "r²SCAN", "starting_structure": "a calculated one from the Alexandria database"}, "ground_state": {"method": "r²SCAN", "program": "our DFT code", "energy_above_hull_meV_per_atom": 0, "magnetic_order": "none"}, "run_times": {"this_property": ["Our DFT code, r²SCAN single point with Bader charges (12 atoms, 720 k-points): 34 s on 4 vCPUs (AMD EPYC)."]}}